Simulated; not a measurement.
{"formula": "HgZnS2", "space_group": "Pmn2_1", "property": "self-trapping of a carrier as a small polaron", "of": {"carrier": "hole"}, "method": {"name": "r²SCAN supercell at one k-point, searched from several distortions in PBEsol, with the carrier's self-interaction avoided by taking its energy from an orbital of the distorted, neutral cell and its forces from a run with a twentieth of it", "program": "VASP 6.6.1, with our DFT code for the permittivities", "known_error": "In 34 cases in oxides and halides, of which only three were free holes, it agreed with measurement on whether a carrier traps itself."}, "notes": ["A starting distortion around a single atom was calculated for S and Hg, and for no other element. The valence-band top is mixed with Hg's 5d levels, which r²SCAN puts too high. That favours a free hole, so a hole that would trap itself may have been missed.", "The values leave out spin–orbit coupling."], "caution": "The crystal's structure or ground state is in some doubt; see the notes after the results.", "values": {"trapping_energy_eV": 0.0}, "structure": {"cell": {"a": 3.957, "b": 7.012, "c": 6.495}, "sites": [["Hg", "2a", 0, 0.1002, 0], ["Zn", "2a", 0, 0.4212, 0.4962], ["S", "2a", 0, 0.1066, 0.6062], ["S", "2a", 0, 0.4409, 0.1331]], "relaxed_in": "r²SCAN", "starting_structure": "a calculated one from the Alexandria database"}, "ground_state": {"method": "r²SCAN", "program": "our DFT code", "energy_above_hull_meV_per_atom": 39, "magnetic_order": "none"}, "notes_on_the_results": {"notes": ["The supercell has 48 atoms, and its images lie 9.6 Å apart. In that cell, at one mean-value k-point, away from Γ, VASP relaxed five starting distortions with PBEsol, in which none bound the hole, and then the likeliest of them with r²SCAN. In r²SCAN, at that k-point, the undistorted cell's highest filled orbital is 72% on S and 23% on Hg, counting only what lies within spheres about the atoms.", "No self-trapped hole was found. From the likeliest starting structure it spread too far to count as localised in both functionals, even when the forces that it exerts on the atoms were artificially increased. So the trapping energy is given as 0. A large polaron, wider than the cell, isn't ruled out.", "The remaining notes are on the crystal's structure and ground state.", "Another structure of this formula, one built by analogy in space group P-4m2, lies 5 meV per atom below the crystal.", "Without spin–orbit coupling, a narrow gap in r²SCAN of a compound of Sb, Te, Hg or Tl can be too wide as well as too narrow."]}, "run_times": {"this_property": ["Our DFT code, r²SCAN single point (8 atoms, 54 k-points): 9 s on 4 vCPUs (Intel Xeon).", "Our DFT code, r²SCAN DFPT Γ-point phonons, permittivity and Born charges with their ground state (8 atoms, 128 k-points, further k-points of its own for the field's response): 47 s on 16 vCPUs (Intel Xeon)."]}}